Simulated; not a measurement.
{"property": "capture of carriers at a defect's level", "host": "monoclinic HfO₂", "formula": "HfO2", "space_group": "P2_1/c", "defect": "La on a site of Hf next to W on a site of Hf", "symbol": "La_Hf–W_Hf", "level": "(0/-1)", "series": ["Capture at the levels of La_Hf–W_Hf in monoclinic HfO₂", "Capture at the (0/-1) level of La_Hf in monoclinic HfO₂, alone and with a neighbouring defect", "Capture at the (0/-1) level of W_Hf in monoclinic HfO₂, alone and with a neighbouring defect"], "method": "Every value is calculated by DFT, and not measured, in our plane-wave PAW DFT code. Each is under its method's name: the screened hybrid HSE06; DD-r²SCAN, which is r²SCAN with a share of 1/ε∞ = 0.22 of unscreened exact exchange; the middle-range hybrid HISS; or plain r²SCAN, whose gap is too narrow. The cell has 144 sites, on r²SCAN's lattice, with one mean-value k-point and smooth cutoffs centred on 510 eV (HSE06 and HISS) and 540 eV (DD-r²SCAN and r²SCAN). Each charge's start came from a search of many sites, shapes and spins in r²SCAN and HSE06, on an earlier build. HSE06 relaxed those starts. To find two states that a downhill path joins, one charge's structure is then given the other charge and relaxed. Each method relaxed both states at those spins, and followed each along the line through the minima, with closed shells kept unpolarised. Lower electronic states were searched for at both minima's structures, and not at the other points. The points take a looser SCF tolerance than the default, which moved a test's energy by under 0.2 meV. Where the carrier leaves its orbital on the defect, the difference of the two curves is extended as a straight line. Levels have Kumagai and Oba's correction (Phys. Rev. B 89, 195205), and count from that method's own band edges. The ions beyond the cell are added, as a second vibration that a point charge displaces, to the relaxation energies, Huang–Rhys factors, light, barriers and cross-sections. Cross-sections follow Alkauskas, Yan and Van de Walle (Phys. Rev. B 90, 075202), on each method's anharmonic curves. All take HSE06's electron–phonon coupling with the bands within 26 meV of the edge, uncorrected for the cell's charge, and a point charge's Sommerfeld factor at HSE06's harmonic mean mass. That analysis is by our own code. There is no spin–orbit coupling, dispersion term, vibrational entropy or narrowing of the gap by vibrations.", "lab_check": {"result": "This kind missed most of the marks that were set before it was compared with measurements. Only its levels passed. The figures are HSE06's, mostly for Si, Ge and GaN, and no gate oxide or silicon nitride was checked.", "levels": "Passed in HSE06 and DD-r²SCAN, and missed in the other two. 55 of 57 were found, and missed by 0.13 eV on average (10% of the gap), and by up to 0.67. DD-r²SCAN's missed by 0.13, HISS's by 0.18 and r²SCAN's by 0.28. Differences within a host missed by 0.14 eV, which is 90% of their mean size, though those over 0.2 eV had the right sign in 93% of pairs. The only three in oxides (Ga₂O₃ and ZnO) were all about 0.4 eV too shallow (34 to 71% of their depth). HSE06's gaps of GaN and AlN are 8% too narrow, and the other hybrids' 5 to 16% too wide. Oxides' gaps may be further off.", "relaxation_energies": "Missed. 20 were too large by 0.17 eV on average (53% of the measured mean), as an offset and not a factor, and the other hybrids' were larger still. In GaN about 0.07 eV of that comes from how the measured ones are defined. Changes within a host were good to 28%, and those over 0.1 eV had the right sign in 96% of pairs. Ten phonon energies were 37% too low, largely as they leave out the ions beyond the cell.", "light": "Missed. All 16 energies were too low, by 0.45 eV on average (17%; DD-r²SCAN's missed by 12% and HISS's by 11%) and by up to 1.3 in ZnO, though changes over 0.2 eV within a host all had the right sign. Ten widths in GaN were within 11% on average, but their order was unreliable.", "cross_sections": "Missed badly. 30 of 44 got a value. The 16 that release under three times their relaxation energy were off by a median factor of 10, and by up to 10⁵. The other 14 were off by a median factor of about 6,000, and by up to 10¹⁰ or more, nearly all too low, as were all 7 at attractive centres.", "barriers": "Missed. The cross-sections' own had a value for only 11, which missed by 0.02 eV on average, or as much as their size. Of the 16 classical barriers on the curves, 8 were under 0.1 eV, and the rest were 0.12 to 2.3 eV. So a high barrier or a small cross-section here doesn't show that the real capture is slow."}, "known_error": "A random sample, of 69 levels of 25 defects, was repeated in HSE06 in a cell about twice as large, at one k-point. In gaps over 2 eV the levels moved by 0.3% of the gap on average, the relaxation energies by 1.5% of their mean and the barriers by 5% of theirs. In narrower gaps those were 1.3%, 7% and 27%, the last mostly in a few cases. Cross-sections typically moved under twofold, but at worst by over 10⁵ (in Ge). By the later, fuller set of those repeats, about one in nine distances between the minima, and one in seven Huang–Rhys factors, moved by 10% or more. Searching 26 crossings in all coordinates changed their barriers by about 20% of their mean, and lowered 5 by over 0.1 eV. In a small cell, VASP's HSE06 repeated 172 sums of the two relaxation energies to 0.3% of their mean in the wider gaps, and to 0.5% in the narrower. In one more it ended in another electronic state, and was 55% higher. A barrier that rests on an extended curve is rough. Searching 61 defects again, with three times the random moves, found a lower state at 7 of their 183 stable charges (4%).", "definitions": "Q is the mass-weighted distance along the straight line from the higher charge's minimum (x = 0) to the lower's (x = 1). A charge's relaxation energy is its energy at the other's structure above its own minimum. Its phonon energy is from the cell's curvature along Q about that minimum, and its Huang–Rhys factor counts the phonons in its relaxation. A barrier on the curves is the least classical energy at which the two states meet, with the carrier at its band's edge. Tunnelling or a crossing off the line can make a real activation energy far lower, and a repulsive centre's field adds to it. Marcus's is (released − λ)²/4λ, for the mean relaxation energy λ, where the two are within twofold. A capture is inverted if it releases more than the final charge's relaxation energy. Light's energies are vertical ones, between the level and that band's edge. They're given where they lie in the gap and both charges keep the carrier on the defect, and don't show that it glows. A width is at half height, for a Gaussian. It takes one vibration along the line for all those in the cell, and so is narrower than they would give wherever soft and stiff ones both take part. A cross-section is for direct capture by many phonons alone, into one final structure, and is the coefficient over √(3kT/m), with the density-of-states mass. It leaves out capture through excited or hydrogen-like states, other vibrations, Auger capture and light, so a real one can be far larger. The carrier is taken to be in its band, though many oxides trap holes by themselves. A host's atom between the sites, with an empty site beside it, has sometimes just swung aside by about 1 Å, with its bonds whole. A small v is a vacancy.", "notes_with_values_in_HSE06_unless_they_name_another_method": ["In this host HSE06 traps a hole with no defect, about 0.11 eV from its band's edge. So a defect binds one only by as much as its level is deeper than that."], "band_gap_eV": {"HSE06": 5.72, "DD-r²SCAN": 6.58, "HISS": 6.58, "r²SCAN": 4.59}, "level_above_valence_band_eV": {"HSE06": 3.74, "DD-r²SCAN": 4.04, "HISS": 4.17, "r²SCAN": 3.05}, "distance_between_the_minima_u½Å": {"HSE06": 1.72, "DD-r²SCAN": 1.74, "HISS": 1.68, "r²SCAN": 1.71}, "longest_move_of_an_atom_Å": {"HSE06": 0.16, "DD-r²SCAN": 0.18, "HISS": 0.16, "r²SCAN": 0.18}, "part_of_each_relaxation_energy_from_ions_beyond_the_cell_eV": 0.28, "states": [{"charge": 0, "net_spin_μB": 1, "structure_in_HSE06": "One W lies on a 7-fold site of Hf, with 7 O at 1.92 to 2.22 Å. One La lies on a 7-fold site of Hf, with 7 O at 2.24 to 2.44 Å. Those two atoms are 3.36 Å apart.", "relaxation_energy_eV": {"HSE06": 0.94, "DD-r²SCAN": 0.98, "HISS": 1.02, "r²SCAN": 0.87}, "phonon_energy_meV": {"HSE06": 44, "DD-r²SCAN": 45, "HISS": 48, "r²SCAN": 42}, "Huang_Rhys_factor": {"HSE06": 18.0, "DD-r²SCAN": 19.0, "HISS": 19.0, "r²SCAN": 17.0}}, {"charge": -1, "net_spin_μB": 2, "structure_in_HSE06": "One W lies on a 7-fold site of Hf, with 7 O at 1.97 to 2.21 Å. One La lies on a 7-fold site of Hf, with 7 O at 2.24 to 2.45 Å. Those two atoms are 3.36 Å apart.", "relaxation_energy_eV": {"HSE06": 0.95, "DD-r²SCAN": 1.0, "HISS": 1.04, "r²SCAN": 0.87}, "phonon_energy_meV": {"HSE06": 43, "DD-r²SCAN": 44, "HISS": 47, "r²SCAN": 41}, "Huang_Rhys_factor": {"HSE06": 19.0, "DD-r²SCAN": 20.0, "HISS": 20.0, "r²SCAN": 18.0}}], "electron_capture": {"reaction": "La_Hf–W_Hf(0) + e⁻ → La_Hf–W_Hf(-1)", "centre": "neutral", "energy_released_eV": {"HSE06": 1.98, "DD-r²SCAN": 2.54, "HISS": 2.41, "r²SCAN": 1.54}, "Marcus's_barrier_eV": {"HSE06": 0.28, "DD-r²SCAN": 0.61, "HISS": 0.46, "r²SCAN": 0.13}, "emitted_light_eV": {"HSE06": 1.03, "DD-r²SCAN": 1.54, "HISS": 1.36, "r²SCAN": 0.67}, "its_width_at_0_K_eV": {"HSE06": 0.54, "DD-r²SCAN": 0.56, "HISS": 0.58, "r²SCAN": 0.51}, "absorbed_light_that_frees_the_carrier_eV": {"HSE06": 2.92, "DD-r²SCAN": 3.52, "HISS": 3.42, "r²SCAN": 2.41}, "direct_multiphonon_cross_section_at_300_K_cm²": {"HSE06": 2.1e-18, "DD-r²SCAN": 4.8e-21, "HISS": 8.4e-20, "r²SCAN": 4.6e-17}, "its_range_among_the_hybrids_in_decades": 2.6, "in_HSE06": {"coupling_eV_per_u½Å": 0.011, "coupling_taken_at": "La_Hf–W_Hf(-1)", "Sommerfeld_factor_at_300_K": 1.0, "coefficient_at_300_K_cm³_per_s": 2e-11, "cross_section_cm²": {"150 K": 1.2e-18, "450 K": 4.8e-18}, "its_activation_energy_near_300_K_eV": 0.04}}, "hole_capture": {"reaction": "La_Hf–W_Hf(-1) + h⁺ → La_Hf–W_Hf(0)", "centre": "attractive", "energy_released_eV": {"HSE06": 3.74, "DD-r²SCAN": 4.04, "HISS": 4.17, "r²SCAN": 3.05}, "barrier_rests_on_an_extended_curve_in": "HSE06, DD-r²SCAN, HISS and r²SCAN", "barrier_on_the_curves_eV": {"DD-r²SCAN": "over 2.5", "HISS": "over 2.5"}, "Marcus's_barrier_eV": {"HSE06": 2.06, "DD-r²SCAN": 2.34, "HISS": 2.39, "r²SCAN": 1.37}, "emitted_light_eV": {"HSE06": 2.8, "DD-r²SCAN": 3.06, "HISS": 3.15, "r²SCAN": 2.18}, "its_width_at_0_K_eV": {"HSE06": 0.53, "DD-r²SCAN": 0.54, "HISS": 0.56, "r²SCAN": 0.51}, "absorbed_light_that_frees_the_carrier_eV": {"HSE06": 4.69, "DD-r²SCAN": 5.04, "HISS": 5.21, "r²SCAN": 3.91}, "doubts_on_the_cross_section": "In HSE06 the capture releases over three times its relaxation energy, where one vibration gives far too little, and other routes usually take over. An attractive centre often captures much faster through its hydrogen-like states.", "direct_multiphonon_cross_section_at_300_K_cm²": {"HSE06": "under 1e-24", "DD-r²SCAN": "under 1e-24", "HISS": "under 1e-24", "r²SCAN": "under 1e-24"}, "in_HSE06": {"coupling_eV_per_u½Å": 0.011, "coupling_taken_at": "La_Hf–W_Hf(0)", "Sommerfeld_factor_at_300_K": 15.0}}, "agreement_between_methods": {"the_level_lies": {"in the gap's upper half": "HSE06, DD-r²SCAN, HISS and r²SCAN"}, "the_lower_barrier_on_the_curves_is": {"the electron's": "HSE06, DD-r²SCAN, HISS and r²SCAN"}, "the_electron's_capture_is": {"inverted": "HSE06, DD-r²SCAN, HISS and r²SCAN"}, "the_hole's_capture_is": {"inverted": "HSE06, DD-r²SCAN, HISS and r²SCAN"}, "range_of_λ_among_the_hybrids_as_percent_of_its_mean": 8}, "atoms_in_HSE06": {"orbital_that_takes_the_carrier": "By Löwdin's projections at x = 0.5 and one k-point, which can make like atoms differ, it has 68% on W1 (mostly d) and 6% on O3 (mostly p), and 1% on the half of the atoms that is furthest from the defect.", "bonds_and_near_distances_that_change_most_Å_from_0_to_-1": ["O3–W1 1.944 → 2.074", "Hf3–O3 2.161 → 2.051", "Hf1–O3 2.173 → 2.095", "Hf4–O4 2.285 → 2.219", "Hf2–O2 2.097 → 2.034", "O2–W1 1.931 → 1.994"], "columns": "atom | place at x = 0, in Å from the defect's middle | move to x = 1, in Å | moments at x = 0 and 1, in μB | Bader charges likewise", "nearest_atoms": ["W1 | 1.22 -0.19 1.14 | 0.04 0.03 -0.01 | 0.75 1.50 | 2.87 2.49", "La1 | -1.22 0.19 -1.14 | 0.00 0.00 0.02 | 0.01 0.01 | 2.19 2.18", "O1 | 0.76 -0.77 -0.64 | -0.09 -0.13 0.03 | 0.01 0.04 | -1.27 -1.31", "O2 | -0.35 0.92 1.03 | -0.04 0.03 -0.02 | 0.05 0.05 | -1.26 -1.30", "O3 | 0.06 -1.61 1.79 | -0.06 -0.04 0.04 | 0.03 0.06 | -1.28 -1.32", "O4 | 1.81 1.28 2.49 | 0.03 0.05 0.06 | 0.03 0.05 | -1.36 -1.38", "O5 | 2.27 -1.15 2.69 | 0.05 -0.01 0.01 | 0.02 0.04 | -1.35 -1.38", "O6 | 2.87 -1.24 0.21 | 0.04 -0.03 -0.06 | 0.02 0.03 | -1.35 -1.37", "O7 | 2.25 1.37 -0.06 | 0.00 0.02 -0.01 | 0.01 0.03 | -1.38 -1.39", "O8 | -0.09 2.00 -1.83 | 0.01 -0.01 -0.01 | 0.00 0.00 | -1.34 -1.35", "O9 | -2.08 -1.33 -2.64 | 0.00 -0.01 0.01 | 0.00 0.00 | -1.40 -1.40", "O10 | -2.89 1.47 0.01 | -0.03 0.00 -0.01 | 0.00 0.00 | -1.40 -1.41", "O11 | -2.49 -1.39 0.18 | -0.02 -0.01 0.00 | 0.00 0.00 | -1.39 -1.40", "O12 | -2.48 1.40 -2.83 | 0.00 0.00 0.00 | 0.00 0.00 | -1.40 -1.40", "Hf1 | 0.75 -2.32 3.72 | -0.02 0.03 -0.03 | 0.01 0.02 | 2.77 2.76", "Hf2 | -1.71 2.43 1.56 | 0.01 -0.02 -0.01 | 0.01 0.02 | 2.77 2.75", "Hf3 | -1.74 -2.77 1.54 | 0.04 0.02 0.01 | 0.01 0.01 | 2.77 2.76", "Hf4 | 0.73 2.88 3.71 | 0.01 -0.01 0.01 | 0.00 0.01 | 2.77 2.77"]}, "curves_in_HSE06": {"columns": "x | Q in u½Å | the cell's energy in eV above its own minimum, of La_Hf–W_Hf(0) | of La_Hf–W_Hf(-1). Brackets mark a point that the curve leaves out, as one charge's electrons are changing their state there or before it, and a dash one that wasn't obtained.", "points": ["-1.85 | -3.19 | 2.616 | –", "-1.38 | -2.38 | 1.413 | (3.488)", "-0.92 | -1.59 | 0.610 | 2.448", "-0.46 | -0.79 | 0.146 | 1.421", "0.00 | 0.00 | 0.000 | 0.671", "0.25 | 0.43 | 0.042 | 0.377", "0.50 | 0.86 | 0.167 | 0.168", "0.75 | 1.29 | 0.372 | 0.042", "1.00 | 1.72 | 0.655 | 0.000", "1.46 | 2.51 | 1.370 | 0.139", "1.95 | 3.36 | (2.393) | 0.599", "2.45 | 4.22 | – | 1.401", "2.98 | 5.13 | – | 2.603"]}, "host_crystal": {"primitive_cell_Å": ["5.1136 0.0000 -0.0068", "0.0000 5.1816 0.0000", "-0.8647 0.0000 5.2237"], "supercell_matrix": [[-1, 2, -1], [1, 2, 1], [2, -1, -1]], "nearest_image_Å": 12.4, "means_over_directions_in_r²SCAN": {"optical_permittivity": 4.55, "static_permittivity": 17.6, "mean_longitudinal_optical_phonon_meV": 83}, "masses_of_one_band_and_valley_in_HSE06": {"electron": {"density_of_states": 1.6, "harmonic_mean": 1.3}, "hole": {"density_of_states": 3.1, "harmonic_mean": 2.7}}}, "run_times": ["HSE06 relaxation and search for lower electronic states in our DFT code, 3 runs (144 atoms): 38 to 58 s each on one H100.", "HSE06 in our DFT code: both charges' relaxations, the points of both curves, and the searches for lower electronic states (144 atoms): 313 s on one H100.", "HSE06 relaxation of the perfect supercell, and band edges in the primitive cell, in our DFT code (144 atoms): 19 s on one H200.", "HSE06 electron–phonon couplings with the band edges in our DFT code (144 atoms): 208 s on one H100.", "DD-r²SCAN in our DFT code: both charges' relaxations, the points of both curves, and the searches for lower electronic states (144 atoms): 415 s on one H100.", "DD-r²SCAN relaxation of the perfect supercell, and band edges in the primitive cell, in our DFT code (144 atoms): 17 s on one H200.", "HISS in our DFT code: both charges' relaxations, the points of both curves, and the searches for lower electronic states (144 atoms): 420 s on one H100.", "HISS relaxation of the perfect supercell, and band edges in the primitive cell, in our DFT code (144 atoms): 49 s on one H200.", "r²SCAN in our DFT code: both charges' relaxations, the points of both curves, and the searches for lower electronic states (144 atoms): 1,597 s on 32 vCPUs (Intel Xeon 6975P-C).", "r²SCAN relaxation of the perfect supercell, and band edges in the primitive cell, in our DFT code (144 atoms): 20 s on 32 vCPUs (AMD EPYC)."]}